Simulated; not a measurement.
{"formula": "TiSb2", "space_group": "I4/mcm", "property": "relaxed structure and formation energy", "method": {"name": "r²SCAN", "program": "dft", "known_error": "On compounds other than oxides and halides in our tests, it missed measured formation enthalpies by 0.06 eV per atom and volumes by 1.6% on average."}, "notes": ["A learned potential took the relaxation's first steps, and DFT finished it. No distortion of lower symmetry was looked for, except any that an order of spins or orbitals brings, so the crystal may be unstable against one.", "The values with spin–orbit coupling rest on a further run, with no atom moved. All the others leave it out.", "The hull is built from a list of measured and predicted phases of these elements, in the same method. Most of those were relaxed by a learned potential and then loosely by DFT, which in a few left the potential's cell as it was.", "In our tests the cohesive energies of 22 transition metals missed by 0.4 eV per atom on average, and a compound carries its elements' errors in proportion.", "The states at the Fermi level are averaged over about 0.1 eV.", "The formation energy is relative to ω-Ti (lower in r²SCAN than its usual form) and rhombohedral Sb."], "structure": {"cell": {"a": 6.694, "c": 5.805}, "sites": [["Ti", "4a", 0, 0, 0.25], ["Sb", "8h", 0.1517, 0.6517, 0]], "relaxed_in": "r²SCAN", "before_relaxation": {"source": "a measured one from the Crystallography Open Database", "space_group": "I4/mcm", "cell": {"a": 6.653, "c": 5.807}, "sites": [["Ti", "4a", 0, 0, 0.25], ["Sb", "8h", 0.1516, 0.6516, 0]]}}, "values": {"formation_energy_eV_per_atom": -0.417, "energy_above_hull_meV_per_atom": 0, "cohesive_energy_eV_per_atom": 3.68, "band_gap_eV": 0.0, "states_at_fermi_level_per_eV_per_atom": 0.18, "unenhanced_sommerfeld_coefficient_mJ_per_K2_per_mol_of_atoms": 0.42, "density_g_per_cm3": 7.44, "volume_Å3_per_atom": 21.68, "magnetic_order": "none", "formation_energy_with_spin_orbit_eV_per_atom": -0.414, "band_gap_with_spin_orbit_eV": 0.0, "states_at_fermi_level_with_spin_orbit_per_eV_per_atom": 0.19, "dimensions_of_bonding": 3, "is_polar": false, "nearest_neighbours_Å": {"Sb–Sb": 2.87, "Ti–Ti": 2.9}, "neighbours": {"Ti": "2 Ti at 2.90 Å and 8 Sb at 2.93 Å", "Sb": "11 Sb (1 at 2.87 and 10 at 3.45 to 3.60 Å) and 4 Ti at 2.93 Å"}, "lowest_mixture_of_other_formulas": [{"formula": "TiSb", "space_group": "P6_3/mmc", "share_of_atoms": 0.667, "formation_energy_eV_per_atom": -0.567, "structure_is_from": "the Materials Project"}, {"formula": "Sb", "share_of_atoms": 0.333}], "energy_above_that_mixture_meV_per_atom": -39}, "measured": ["Measured at an unlisted temperature: a = 6.653 Å and c = 5.807 Å (Zeitschrift für Kristallographie - New Crystal Structures 219, 209, 2004; COD 8100156). The relaxed volume is 1.2% larger. In the measured cell, the relaxed fractional coordinates put every atom within 0.01 Å of its measured place.", "The measured bulk modulus is 91 GPa, by resonant ultrasound spectroscopy (quoted by Linnemann et al., arXiv:2407.17136, 2024).", "Measured: volume 21.51 Å³/atom (293 K, diffraction).", "Measured: volume 21.42 Å³/atom (293 K, diffraction)."], "notes_on_the_results": {"notes": ["Learned potentials relaxed some other structures of this formula and put them higher, and DFT didn't calculate them, so one may still be lower. The nearest are in space groups Pnnm and Pnma, and are estimated to lie about 30 and 60 meV per atom higher.", "The relaxed crystal is itself among the listed phases, one from the Materials Project, and the Materials Project or the COD lists a sample in its space group.", "No lower state came from starting with parallel spins.", "Its electrons could fill whole bands, but these overlap the next by at least 0.71 eV."]}, "run_times": {"relaxation_and_ground_state": ["r²SCAN single point, 5 runs (6 atoms): from 4 s (256 k-points, light settings) to 17 s (256 k-points, spin-polarised, light settings) on 4 vCPUs (AMD EPYC), summing to 48 s.", "r²SCAN relaxation (6 atoms, 7×7×7 k-mesh, 5 steps): 22 s on 4 vCPUs (AMD EPYC).", "r²SCAN single point with band energies, 3 runs (6 atoms, 7×7×7 k-mesh): from 6 s (bands at 19 k-points) to 12 s (bands at 163 k-points) on 4 vCPUs (AMD EPYC), summing to 24 s.", "r²SCAN single point with band energies (6 atoms, 7×7×7 k-mesh, bands at 488 k-points): 10 s on 16 vCPUs (AMD EPYC).", "r²SCAN single point with density of states (6 atoms, 192 k-points, 1,536-point k-mesh for the density of states): 9 s on 4 vCPUs (AMD EPYC).", "r²SCAN+SOC single point with density of states (6 atoms, 192 k-points, 1,536-point k-mesh for the density of states): 26 s on 16 vCPUs (AMD EPYC).", "Together these used 16 vCPU-minutes."]}}